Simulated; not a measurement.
{"formula": "SrYSi4N7", "space_group": "P6_3mc", "property": "orbital make-up of the electronic states", "method": {"name": "r²SCAN, with Löwdin's projections of the states", "program": "our DFT code", "known_error": "In our tests on 61 crystals, our DFT code and VASP agreed within 0.05 eV on a centre and 1 point on a share nine times in ten, but another choice of orbitals often changes a share by 10 to 60% of itself, and typically moves a centre by 0.1 eV, or by 0.3 for an early metal's d and 0.7 for a metal's p."}, "notes": ["Our DFT code projects the states on free atoms' orbitals, made orthogonal by Löwdin's method, and our own script averages over energy, so counts and shares are approximate.", "A shell's centre is the mean energy of the middle 80% of its filled states, over all its element's atoms, and its marks are the means around their 10% and 90% points. Its count includes its share of the bonds, so a formally empty shell has one too.", "What a shell has below the lowest energy that is counted, as in the 2s bands of N, O and F, is left out, so its count can be short.", "Energies are from the valence-band top, and states are counted down to −12 eV. A shell may have gaps between its marks, so its centre is a mean and needn't be a level. Weight in a distant band can pull a mark far out, and the centre too.", "The shares of the highest filled and the lowest empty state are means over any states that are degenerate with them. Those within 0.3 eV can differ, since a flatter band nearby can outweigh that state.", "The empty d shell of Sr is projected on for the shares, and not for the counts.", "The d shells of Sr and Y are wide enough to take in part of the neighbours' states, so their weight in the filled states can be too high.", "The remaining notes are on the crystal's structure and ground state.", "The gap in r²SCAN is typically 20 to 30% too narrow, by our tests."], "caution": "Some of these results are doubtful; see the notes after them.", "values": {"filled_shells": {"Y 4d": {"electrons_per_atom": 1.4, "centre_eV": -3.1, "lower_mark_eV": -6.3, "upper_mark_eV": -1.1}, "Si 3p": {"electrons_per_atom": 1.1, "centre_eV": -4.99, "lower_mark_eV": -7.6, "upper_mark_eV": -2.7}, "N 2p": {"electrons_per_atom": 4.5, "centre_eV": -3.31, "lower_mark_eV": -7.0, "upper_mark_eV": -0.9}}, "shares_within_0.3_eV_of_the_valence_band_top_percent": {"N 2p": 92, "Sr 4d": 2, "Y 4d": 2, "Si 3p": 2, "the rest": 3}, "shares_within_0.3_eV_of_the_conduction_band_bottom_percent": {"Si 3p": 23, "Y 4d": 11, "Sr 4d": 8, "N 2p": 7, "the rest": 51}, "shares_of_the_highest_filled_state_percent": {"N 2p": 94, "Si 3p": 1, "Y 4d": 1, "Sr 4d": 1, "the rest": 2}, "shares_of_the_lowest_empty_state_percent": {"Si 3p": 20, "Y 4d": 10, "N 2p": 5, "Sr 4d": 1, "the rest": 64}}, "structure": {"cell": {"a": 6.017, "c": 9.811}, "sites": [["Sr", "2b", "1/3", "2/3", 0], ["Y", "2b", "1/3", "2/3", 0.3697], ["Si", "2a", 0, 0, 0.4464], ["Si", "6c", 0.1738, 0.8262, 0.6792], ["N", "2a", 0, 0, 0.2557], ["N", "6c", 0.1527, 0.8473, 0.5066], ["N", "6c", 0.4882, 0.5118, 0.7311]], "relaxed_in": "r²SCAN", "starting_structure": "a calculated one from the Materials Project"}, "ground_state": {"method": "r²SCAN", "program": "our DFT code", "energy_above_hull_meV_per_atom": 0, "magnetic_order": "none"}, "notes_on_the_results": {"notes": ["The rest of the states lies in shells that aren't named, such as most elements' outer s, or in no orbital, as between the atoms. At the conduction-band bottom it is so large that the named shells are a poor description. Most metals' empty p shells aren't projected on, so their neighbours' counts and shares take in part of that weight."]}, "run_times": {"this_property": ["Our DFT code, r²SCAN single point with density of states, 2 runs (26 atoms, 75 k-points, 726-point k-mesh for the density of states): 21 to 41 s each on 16 vCPUs (AMD EPYC).", "Of these, the runs added for the analysis of the shells used 11 vCPU-minutes.", "Of these, the runs added for the analysis of the band edges used 5.6 vCPU-minutes."]}}